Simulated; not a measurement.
{"formula": "AlN", "space_group": "F-43m", "property": "the optical frequencies, with the atoms that move in each", "method": {"name": "lattice dynamics at Γ, starting from the crystal as relaxed in PBE", "program": "our DFT code", "run_in": "PBE", "as_run": ["Our DFT code calculated the vibrations at Γ by perturbation theory in PBE, for the relaxed crystal."], "in_general": "The harmonic frequencies at the zone centre of the primitive cell are calculated in the ground state's own method and magnetic order, for a metal or an insulator. They leave out the longitudinal shift, anharmonicity and the rest of the zone, so they can't show that a crystal is stable. Against 15 or more crystals' measurements, r²SCAN's and HSE06's highest frequency was typically 2 or 3% off, more if soft. Our DFT code gives the force constants, or VASP the forces on displaced atoms, from which our own scripts take them. The scripts impose the crystal's symmetry and the acoustic sum rule, and find the modes."}, "notes": ["Our DFT code calculated the vibrations at Γ by perturbation theory in PBE, for the relaxed crystal."], "structure": {"cell": {"a": 4.403}, "sites": [["Al", "4a", 0, 0, 0], ["N", "4c", 0.25, 0.25, 0.25]], "relaxed_in": "PBE", "starting_structure": "a calculated one from the Materials Cloud three-dimensional crystals database, as copied in the data set Massive Atomic Diversity"}, "values": {"lowest_optical_vibration_at_Γ_in_cm⁻¹": 635, "highest_vibration_at_Γ_without_the_longitudinal_shift_in_cm⁻¹": 635}, "notes_on_the_results": {"notes": ["Optical vibrations at Γ in cm⁻¹: 635 (×3). Its kinetic energy is 66% N and 34% Al. In a polar crystal these are the transverse frequencies.", "Each element's frequency in cm⁻¹, if one of its atoms moved in every primitive cell, all in step, with the other atoms held, as a root mean square over sites and directions: Al 371 and N 515. That leaves out the forces between an atom and its own copies, the nearest 3.1 Å away, so an atom that moved alone could be far faster. The root mean square of all the frequencies at Γ, with the three acoustic ones as zero, is 449 cm⁻¹."]}, "run_times": {"this_calculation": ["Our DFT code, PBE DFPT Γ-point phonons with their ground state (2 atoms, 432 k-points): 2 s on 4 vCPUs (AMD EPYC)."]}}